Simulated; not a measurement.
{"formula": "AcCuTeO6", "space_group": "P312", "property": "effective masses", "method": {"name": "r²SCAN without spin–orbit coupling or phonons, as the bare bands' conductivity masses, averaged over each edge's carriers at 300 K", "program": "The DFT code and BoltzTraP2 26.3.1"}, "notes": ["A carrier's mass is the harmonic mean over directions.", "The distance to the next band is the least at one k-point, among the states within 0.1 eV of the edge.", "The masses are averaged over magnetic domains.", "Spin–orbit coupling on its heavy atoms can change the masses markedly.", "The moments are held in their order, which a real crystal may have lost at 300 K. Another order, even of nearly the same energy, can halve or double a heavy mass.", "The remaining notes are on the crystal's structure and ground state.", "r²SCAN can choose the wrong magnetic order, or give one to a crystal that really has none."], "caution": "Some of these results are doubtful; see the notes after them.", "values": {"electron_mass_mₑ": 7.1, "electron_masses_by_direction_mₑ": {"in the ab plane": 6.5, "along c": 8.7}, "electron_density_of_states_mass_mₑ": 11, "effective_density_of_conduction_states_at_300_K_per_cm3": 9e+20, "distance_to_the_next_conduction_band_of_its_spin_eV": 0.07, "hole_mass_mₑ": 7.2, "hole_masses_by_direction_mₑ": {"in the ab plane": 6.4, "along c": 9.4}, "hole_density_of_states_mass_mₑ": 12, "effective_density_of_valence_states_at_300_K_per_cm3": 1.1e+21, "distance_to_the_next_valence_band_of_its_spin_eV": 0.0}, "structure": {"cell": {"a": 5.171, "c": 5.408}, "sites": [["Cu", "1a", 0, 0, 0], ["Ac", "1d", "1/3", "2/3", 0.5], ["Te", "1e", "2/3", "1/3", 0], ["O", "6l", 0.3424, 0.0494, 0.7968]], "relaxed_in": "r²SCAN", "starting_structure": "a calculated one from the Alexandria database"}, "ground_state": {"method": "r²SCAN", "program": "dft", "energy_above_hull_meV_per_atom": 0, "magnetic_order": "antiferromagnetic"}, "notes_on_the_results": {"notes": ["The gap of these bands, 1.37 eV, is well under HSE06's, 2.86, but HSE06 can overstate the gaps of such compounds, so either may be the nearer.", "The magnetic cell is twice as large as the crystal's primitive cell. That folds the bands, so the next band can be the same one, brought from another wavevector.", "The remaining notes are on the crystal's structure and ground state.", "Without a U, the gap in r²SCAN of a compound with moments on an open d shell can be several times too narrow."], "on_the_method": {"known_error": "We have no test on magnets or on bands as narrow as its electrons' and holes', whose masses depend strongly on the functional, and whose real carriers often hop as small polarons."}}, "run_times": {"this_property": ["r²SCAN single point with band energies, 6 runs (18 atoms, 256 k-points, spin-polarised): from 66 s (bands at 2 k-points) to 6.2 min (bands at 287 k-points) on 16 vCPUs (Intel Xeon), summing to 20 min.", "BoltzTraP2, band interpolation and Boltzmann transport (18 atoms, 8 bands, 345 irreducible k-points): 7 s on 4 vCPUs (Intel Xeon).", "Together these used 5.3 vCPU-hours."]}}